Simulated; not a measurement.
{"formula": "Ca4Mn3SbO12", "space_group": "P-1", "property": "magnetic moments under pressure", "method": {"name": "r²SCAN+U (U = 1.7 eV on Mn), from cells of slightly less and more volume with the shape and atoms relaxed, at 0 K", "program": "dft", "known_error": "In our tests of r²SCAN on three strongly magnetic metals, the net moment's fall with pressure was within 12% of the measured one in two of them, but three times too small in YFe₂, and in 29 crystals whose d ln m/d ln V was 1 or more, another meta-GGA found no magnetic order in half, and typically differed by a factor of two in the rest."}, "notes": ["The values leave out spin–orbit coupling.", "The remaining notes are on the crystal's structure and ground state.", "r²SCAN+U can choose the wrong magnetic order, or give one to a crystal that really has none."], "caution": "The crystal's structure or ground state is in some doubt; see the notes after the results.", "structure": {"cell": {"a": 5.336, "b": 5.403, "c": 7.62, "alpha": 90.07, "beta": 90.09, "gamma": 89.98}, "sites": [["Ca", "2i", 0.01, 0.5465, 0.7664], ["Ca", "2i", 0.4936, 0.0375, 0.7674], ["Mn", "1a", 0, 0, 0], ["Mn", "1b", 0, 0, 0.5], ["Mn", "1e", 0.5, 0.5, 0], ["Sb", "1h", 0.5, 0.5, 0.5], ["O", "2i", 0.0746, 0.0186, 0.2524], ["O", "2i", 0.1988, 0.2949, 0.5439], ["O", "2i", 0.216, 0.286, 0.964], ["O", "2i", 0.287, 0.7836, 0.9639], ["O", "2i", 0.2958, 0.7991, 0.5446], ["O", "2i", 0.4209, 0.5191, 0.2482]], "relaxed_in": "r²SCAN+U (U = 1.7 eV on Mn)", "starting_structure": "a calculated one from the Materials Project"}, "values": {"log_moment_slope_with_log_volume": 0.52, "hydrostatic_bulk_modulus_GPa": 176}, "ground_state": {"method": "r²SCAN+U", "program": "dft", "energy_above_hull_meV_per_atom": 18, "magnetic_order": "ferromagnetic"}, "notes_on_the_results": {"notes": ["With 2% less and more volume (steps of 0.02 in ln V), and the shape and atoms relaxed, in the same magnetic order, the pressure changes by +3.69 and −3.35 GPa, which is a bulk modulus of 176 GPa. Each 1% of volume changes a by 0.32%, b by 0.36% and c by 0.32%, and the angles too.", "The integral of the spin density's size, which is 0.57 μB per atom, changes by −0.99% when squeezed and by +1.09% when stretched, so d ln m/d ln V is 0.52. The net moment doesn't change.", "The remaining notes are on the crystal's structure and ground state.", "The ground state's Fermi level lies about 0.7 eV above a gap of about 0.7 eV, with 1 electron between them for every 20 atoms.", "The crystal comes out as a metal with its U, which suits insulators: a U favours moments, and an order of charges or orbitals that would open a gap can be missed."]}, "run_times": {"this_property": ["r²SCAN+U relaxation in a fixed cell, 11 runs (20 atoms, 392 k-points, spin-polarised): from 70 s (2 steps) to 3.1 min (5 steps) on 16 vCPUs (AMD EPYC), summing to 21 min."]}}